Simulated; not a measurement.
{"formula": "Hf3Cu4Ge2", "space_group": "P-62m", "property": "electric field gradients and quadrupole couplings", "method": {"name": "r²SCAN", "program": "dft", "known_error": "In our tests on 74 crystals, 83 quadrupole couplings of various elements lay typically 10% from the measured ones, and within 25% four times in five, though small ones can be far off."}, "notes": ["The gradients are for atoms at rest. Vzz is the tensor's principal value of largest size. A coupling is the size of eQVzz/h, for the isotope's tabulated quadrupole moment Q (Stone, IAEA, INDC(NDS)-0833, 2021). A site's number counts its element's sites in the structure's order.", "Spin–orbit coupling is left out, which can move the gradients at and beside Hf. In our tests it moved some heavy elements' by next to nothing, and Bi's in Bi₂Se₃ by over half."], "caution": "Some of these results are doubtful; see the notes after them.", "structure": {"cell": {"a": 6.338, "c": 3.981}, "sites": [["Hf", "3f", 0.4102, 0, 0], ["Cu", "1a", 0, 0, 0], ["Cu", "3g", 0.7607, 0, 0.5], ["Ge", "2d", "1/3", "2/3", 0.5]], "relaxed_in": "r²SCAN", "starting_structure": "a calculated one from the Materials Project"}, "values": {"sites": {"Hf": {"Vzz_1e21_V_per_m2": -6.77, "asymmetry": 0.72, "isotope": "177Hf", "quadrupole_coupling_size_MHz": 551, "highest_NQR_line_MHz": 112}, "Cu1": {"Vzz_1e21_V_per_m2": -6.62, "asymmetry": 0.0, "Vzz_axis": "along c", "isotope": "63Cu", "quadrupole_coupling_size_MHz": 35.2, "highest_NQR_line_MHz": 17.6}, "Cu2": {"Vzz_1e21_V_per_m2": -3.13, "asymmetry": 0.58, "Vzz_axis": "along c", "isotope": "63Cu", "quadrupole_coupling_size_MHz": 16.6, "highest_NQR_line_MHz": 8.78}, "Ge": {"Vzz_1e21_V_per_m2": -4.17, "asymmetry": 0.0, "isotope": "73Ge", "quadrupole_coupling_size_MHz": 19.8, "highest_NQR_line_MHz": 3.29}}}, "ground_state": {"method": "r²SCAN", "program": "dft", "energy_above_hull_meV_per_atom": 0, "magnetic_order": "none"}, "notes_on_the_results": {"notes": ["By Löwdin's projections, Cu1's d orbitals hold 9.66 electrons, and dxy + dx²−y² − (dxz + dyz)/2 − dz² is −0.05, with z along the axis of Vzz; Cu2's d orbitals hold 9.68 electrons, and dxy + dx²−y² − (dxz + dyz)/2 − dz² is −0.01, with z along the axis of Vzz. These counts move charge from anions to cations, so they compare only between sites with like neighbours, and to about 0.03 electron. A positive imbalance makes Vzz more positive, but uneven p orbitals, which aren't counted, often outweigh it.", "At Hf and Ge, a coarser mesh of k-points may change the gradient by up to a quarter, or by 0.04 × 10²¹ V/m² where it is small."]}, "run_times": {"this_property": ["r²SCAN single point with electric field gradients (9 atoms, 3,549 k-points): 37 s on 16 vCPUs (AMD EPYC).", "r²SCAN single point with electric field gradients (9 atoms, 1,600 k-points): 74 s on 4 vCPUs (AMD EPYC).", "r²SCAN single point (9 atoms, 832 k-points): 47 s on 4 vCPUs (AMD EPYC).", "Together these used 18 vCPU-minutes."]}}